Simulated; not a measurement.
{"formula": "Ca2YNi4Ga2", "space_group": "C2/m", "property": "optical response and colour of a metal", "method": {"name": "r²SCAN", "program": "dft", "known_error": "In our tests on 21 metals, its reflectance near 633 nm missed the measured one by 4 percentage points in the median, but by 19 to 28 in copper, TiN and AuAl₂, and in an earlier test by 38 in VN."}, "notes": ["The spectrum is that of independent particles, without local fields or spin–orbit coupling. The free electrons' damping isn't calculated, but taken as 0.1 eV. The transitions between bands are smeared by 0.1 eV, and their lifetimes, which would smooth peaks and dips, are left out.", "A reflectance is a flat surface's at normal incidence, and the colour is that of its mirror reflection in daylight. They and ε are means over polarisations. The film is free-standing and has that mean ε, and the sunlight is AM1.5G. The sphere is far smaller than the wavelength, and a value for a range is a mean over photon energy.", "The lowest plasmon is taken as the first energy at which ε₁ rises through zero with an ε₂ under 2, or under 5 if that zero is sharp. The strongest peak of energy loss can lie far higher. Over 8 eV ε₁ often grazes zero, so the plasmon can be many eV wide, and another zero could have counted. Its energy hasn't been tested against measurement."], "structure": {"cell": {"a": 9.862, "b": 4.099, "c": 8.155, "beta": 100.8}, "sites": [["Ca", "4i", 0.3746, 0, 0.6159], ["Y", "2a", 0, 0, 0], ["Ni", "4i", 0.0853, 0, 0.6454], ["Ni", "4i", 0.2631, 0, 0.9165], ["Ga", "4i", 0.3216, 0, 0.2174]], "relaxed_in": "r²SCAN", "starting_structure": "a calculated one from the Open Quantum Materials Database"}, "values": {"unscreened_plasma_energy_of_free_electrons_eV": 4.14, "least_unscreened_plasma_energy_over_polarisations_eV": 3.06, "polarisation_of_plasmon_and_onset": "in the direction in which the crystal conducts best", "lowest_plasmon_eV": 12.51, "interband_onset_eV": null, "reflectance_percent": {"450 nm": 54, "550 nm": 56, "633 nm": 58, "650 nm": 59}, "permittivity_at_633_nm": {"ε1": -5.4, "ε2": 15}, "interband_ε2": {"0.5 eV": 81, "0.75 eV": 42, "1 eV": 23, "1.25 eV": 16, "1.5 eV": 16, "2 eV": 14, "3 eV": 8.1, "5 eV": 5.2}, "plasmonic_quality_−ε1/ε2_at_633_nm": 0.35, "colour_CIELAB": {"L*": 79, "a*": 1, "b*": 2, "C*": 2}, "sunlight_absorbed_by_an_opaque_piece_percent": 38, "daylight_through_a_10_nm_film_percent": 32, "width_of_hyperbolic_range_eV": 0.0, "absorption_of_a_small_sphere_in_water_um2_per_um3": {"400 to 700 nm": 23, "700 to 1350 nm": 6.4}, "mean_interband_ε2_from_800_to_2500_nm": 31}, "ground_state": {"method": "r²SCAN", "program": "dft", "energy_above_hull_meV_per_atom": 48, "magnetic_order": "none"}, "notes_on_the_results": {"notes": ["The free electrons' plasma energy is 4.14 eV (5.3 along b, 3.7 at 25° from c and 3.1 at 15° from a). The plasmon is given for light polarised in the direction in which the crystal conducts best. With the transitions between bands, the lowest plasmon lies at 12.51 eV, where that polarisation's ε₁ rises through zero and ε₂, with the free electrons' part, is 0.80.", "For light polarised in the direction in which the crystal conducts best, the ε₂ of the transitions between bands is already over 1 at 0.3 eV, the lowest energy that is looked at, so no onset is given. A clear window, in which it stays under 1 just above the plasmon, is looked for only where the plasmon lies under 5 eV.", "At 633 nm, by axis, ε is −8.7 + 11i along b, −8.4 + 20i at 25° from c and 1.1 + 15i at 14° from a. Depending on the polarisation, the reflectance runs from 48 to 64%, a contrast of 17 points by the unrounded values.", "The absorption of a small sphere of it in water has no strong, clear peak between 0.5 and 5 eV, but rises to 77 μm² per μm³ by 5 eV. The sphere's plasmon needs ε₁ near −3.5 and a small ε₂.", "From 3.70 eV to 5.05 eV, ε₁ is negative for one polarisation and positive for another, and that is the widest of several such stretches. But to count as hyperbolic it has to be larger in size than ε₂ in both, and no such range is 0.05 eV wide. Within that stretch it comes nearest at 4.84 eV, where ε is −1.3 + 4.4i at 44° from a and 0.96 + 6.0i at 34° from c."]}, "run_times": {"this_property": ["r²SCAN single point with independent-particle optics (9 atoms, 432 k-points, 216-point k-mesh for the optics, 149 bands, k·p interpolation between the k-points): 51 s on 16 vCPUs (AMD EPYC)."]}}